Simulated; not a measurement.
{"film": "amorphous Ga–Zn oxide (Ga:Zn = 5:1)", "defect": "one H in an oxygen vacancy", "method": "Plane-wave PAW DFT in VASP 6.6.1, with the potentials In_d, Ga_d_GW, Zn, O and H, at 450 eV, in a periodic amorphous cell of about 72 metal atoms, made self-consistent at the one k-point (¼, ¼, ¼). Each run begins with a rough one in PBEsol, which in a charged cell gives a BRMIX warning, as it starts from neutral atoms. Every run is a single point at a structure that r²SCAN relaxed in our DFT code, in a cell that a learned potential had quenched. A defect's structure is a minimum from a search about one site. It needn't be the lowest there, nor its charge the stable one. The cell has one defect for about 100 O, and a uniform background cancels any charge. Its O are matched to the perfect film's by the least movement, which also names any vacant site, and a distance from the defect is from the nearest of that site and its H. r²SCAN and LAK are meta-GGAs, and HSE06 is a screened hybrid. A quadrupole coupling, as NMR sees it, is C_Q = eQV_zz/h, where V_zz is the largest principal value in size of the electric field gradient at the nucleus, with the atoms at rest and no spin. η is that tensor's asymmetry, from 0 to 1, and near 1 the sign of C_Q means little. Q is 2.85783 for ²H, −25.58 for ¹⁷O, 772 for ¹¹⁵In, 107 for ⁷¹Ga and 122 for ⁶⁷Zn, in mb (Pyykkö, Mol. Phys. 116, 1328, 2018), the last good to 8%. The cores are frozen, so their polarisation is left out. The atoms described are any H, any hydroxyl's O, the nearest metal to any H on metal and, where electrons are trapped, the nearby metal or pair of metals whose spheres gain most s electrons in r²SCAN. Beside an H, those must also match the metals that hold the electrons in our DFT code. If that leaves no O or no metal, the most changed one is added, which is that within 4 Å whose 1s level the defect moves most, up or down. In, Ga and Zn count as bonded to O within 2.65, 2.35 and 2.5 Å, and to H within 2.45, 2.2 and 2.25, and H to O within 1.3.", "film's_making": "The film is modelled by 8 cubic, periodic and stoichiometric cells of 174 atoms, with no surface and no hydrogen of their own. A learned potential cooled each from a melt, at 10 K/ps from 1,900 to 700 K, at no pressure. r²SCAN relaxed the cells to zero pressure, though a cube keeps a shear stress of about 1 GPa, and aged them: it put a vacancy (neutral, and +2) or a proton at each O, or a hydride beside each metal atom, relaxed, undid that and relaxed again, and kept any form that was over 0.04 eV lower with no O–O or metal–metal bond. A wider search can still find lower ones. A sputtered or ALD film isn't made so, and its structure may differ.", "known_errors": "Against PySCF's r²SCAN with all electrons in 11 small molecules, the gradients at In, Ga and Zn were on average 10 to 12% too small with the usual potentials, and 2 to 4% with semicore ones, which free the next s and p shells. With either they were about 4% too small at O, and 3% too large at H. In four cells of amorphous InGaZnO₄, semicore potentials raised In's by 10%, Ga's by 9% and Zn's by 4%. No value here is corrected for that. In five defects' cells with the usual potentials, a cutoff of 600 eV or four k-points moved an element's in r²SCAN by under 1% on average. No larger cell was tried, and no second code has repeated a film.", "lab_check": "Against seven measured couplings of Zn, Ga and O in crystalline oxides and hydroxides, r²SCAN's median miss was 20%, which misses our bar of 15%, LAK's 20% and HSE06's 18%. r²SCAN's were 20 to 26% too small at three Ga, 43% at the one Zn, and up to 17% too large at three O. With semicore potentials, which we tried afterwards, its median miss was 18%. We found none at In or H, or in a film.", "series": "Quadrupole couplings: single H atoms in oxygen vacancies in amorphous Ga–Zn oxide (Ga:Zn = 5:1)", "cell": {"name": "cell 1, site 154", "atoms_with_no_defect": "Ga60 Zn12 O102", "side_Å": 12.77, "film's_density_g/cm³": 5.2}, "charge": "−1", "hydrogen_is": "H on metal", "metals_about_the_vacant_site_in_the_perfect_film": "Ga2Zn", "atoms_within_4_Å_of_the_defect_or_described_below,_by_their_numbers_in_this_cell,_xyz_in_Å": "the vacant site: 0.09 -0.74 1.35; H 173: 0.00 0.00 0.00; Ga 53: 0.25 -1.59 0.57; Zn 70: 0.43 1.54 0.35; Ga 50: -0.48 -1.26 2.98; O 109: 1.26 1.43 -1.62; O 130: 1.92 -1.56 -0.38; O 105: -1.51 -1.99 -0.44; O 96: -1.78 1.52 -1.14; O 117: -1.12 1.82 1.62; Ga 19: -2.52 1.20 0.64; O 169: 0.32 -3.69 1.05; O 137: -3.03 -0.39 1.42; O 74: -0.16 -0.05 4.43; O 123: 0.29 -2.80 3.79; Ga 47: -1.36 0.82 -2.81; Ga 31: -2.81 -2.11 0.82; O 77: -0.89 -0.92 -3.03; O 125: -2.11 -3.03 2.23; O 152: 2.55 1.74 1.20; O 75: 2.47 -0.42 3.74; Ga 1: 1.43 -3.74 2.71; O 163: 2.89 -2.87 1.92; O 72: -2.30 -1.16 3.99; Ga 21: 2.48 0.49 -2.56; Ga 14: -1.98 -2.14 -2.21; O 83: 0.89 3.58 -0.33; Ga 27: 0.54 3.03 -2.25; O 139: 0.55 -3.37 -1.71; Ga 59: 2.89 1.24 3.05; Ga 7: 2.13 -2.48 -2.09; Ga 11: 3.59 -2.18 0.35", "about_this_form": ["A wider search in r²SCAN has since found a lower form at this site and charge.", "Its H is bonded as at charge +1, and metals nearby trap the two further electrons. Except in Ga-rich films with no In, such forms nearly always lie over their site's form at +1 in HSE06, even with the Fermi level at the conduction edge."], "nuclei": [{"nucleus": "²H of atom 173", "is": "an H on metal", "neighbours_(and_how_many_O_each_metal_has)": "Zn at 1.64 Å (4 O), Ga at 1.70 Å (3 O); nearest O at 2.50 and 2.50 Å", "C_Q_MHz": {"r²SCAN": 0.085, "LAK": 0.088, "HSE06": 0.088}, "η": {"r²SCAN": 0.17, "LAK": 0.17, "HSE06": 0.18}}, {"nucleus": "¹⁷O of atom 139", "is": "the most changed O within 4 Å", "neighbours_(and_how_many_O_each_metal_has)": "Ga at 1.85 Å (5 O), Ga at 1.89 Å (5 O), Ga at 1.89 Å (5 O)", "from_the_defect_Å": 3.82, "in_the_perfect_film": "Ga at 1.91 Å (5 O), Ga at 1.94 Å (5 O), Ga at 1.96 Å (5 O), Ga at 2.16 Å (5 O)", "moved_from_there_Å": 0.11, "in_the_perfect_film_in_r²SCAN": {"C_Q_MHz": -2.69, "η": 0.7}, "C_Q_MHz": {"r²SCAN": 3.89, "LAK": 3.7, "HSE06": 3.97}, "η": {"r²SCAN": 0.93, "LAK": 0.97, "HSE06": 0.91}}, {"nucleus": "⁶⁷Zn of atom 70", "is": "the nearest metal to an H on metal", "neighbours": "O at 2.02, 2.14, 2.19 and 2.29 Å; H at 1.64 Å; nearest metal Ga at 2.91 Å", "from_the_defect_Å": 1.64, "in_the_perfect_film": "O at 2.01, 2.02, 2.12 and 2.15 Å; nearest metal Ga at 3.05 Å", "moved_from_there_Å": 0.53, "in_the_perfect_film_in_r²SCAN": {"C_Q_MHz": 15.5, "η": 1.0}, "C_Q_MHz": {"r²SCAN": 28.6, "LAK": 29.4, "HSE06": 29.2}, "η": {"r²SCAN": 0.1, "LAK": 0.11, "HSE06": 0.1}}, {"nucleus": "⁷¹Ga of atom 50", "is": "a metal with a share of the trapped electrons", "neighbours": "O at 1.90, 1.91 and 2.09 Å; nearest metal Ga at 2.54 Å", "from_the_defect_Å": 1.79, "in_the_perfect_film": "O at 1.85, 1.86, 1.88 and 1.97 Å; nearest metal Ga at 2.98 Å", "moved_from_there_Å": 0.15, "s_electrons_gained_in_r²SCAN": 0.16, "in_the_perfect_film_in_r²SCAN": {"C_Q_MHz": -16.5, "η": 0.92}, "C_Q_MHz": {"r²SCAN": -31.5, "LAK": -33.0, "HSE06": -32.6}, "η": {"r²SCAN": 0.74, "LAK": 0.72, "HSE06": 0.74}}, {"nucleus": "⁷¹Ga of atom 53", "is": "a metal with a share of the trapped electrons", "neighbours": "O at 1.92, 2.07 and 2.16 Å; H at 1.70 Å; nearest metal Ga at 2.54 Å", "from_the_defect_Å": 1.17, "in_the_perfect_film": "O at 1.87, 1.88, 1.90, 1.95 and 2.16 Å; nearest metal Ga at 3.01 Å", "moved_from_there_Å": 0.68, "s_electrons_gained_in_r²SCAN": 0.1, "in_the_perfect_film_in_r²SCAN": {"C_Q_MHz": 15.7, "η": 0.46}, "C_Q_MHz": {"r²SCAN": 22.2, "LAK": 22.8, "HSE06": 22.5}, "η": {"r²SCAN": 0.85, "LAK": 0.89, "HSE06": 0.9}}], "other_atoms_within_4_Å": {"columns": "the atom (and its neighbours), its distance from the defect in Å, C_Q in MHz in the perfect film in r²SCAN, the same here in r²SCAN, LAK and HSE06, and η here in r²SCAN", "rows": ["O 109 (Ga2Zn) 2.50 5.68 4.89 -4.67 5.05 0.99", "O 130 (Ga3) 2.50 3.74 5.25 4.98 5.38 0.67", "O 105 (Ga3) 2.54 5.59 5.74 5.38 5.95 0.41", "O 96 (Ga3) 2.61 5.52 5.12 4.87 5.26 0.52", "O 117 (GaZn2) 2.68 6.26 5.63 5.37 5.72 0.23", "Ga 19 (4 O) 2.86 26.4 28.3 28.3 29.3 0.52", "O 169 (Ga4) 2.98 2.70 2.14 2.07 2.19 0.20", "O 137 (Ga3) 3.14 6.66 6.70 6.36 6.84 0.47", "O 74 (Ga3) 3.16 3.40 3.47 3.19 3.64 0.36", "O 123 (Ga2Zn) 3.19 6.09 5.55 5.27 5.69 0.36", "Ga 47 (4 O) 3.23 11.4 11.5 11.6 12.0 0.91", "Ga 31 (4 O) 3.25 -7.9 8.9 8.9 9.2 0.14", "O 77 (Ga2Zn) 3.28 5.45 5.79 5.46 5.96 0.30", "O 125 (Ga3) 3.29 3.72 4.96 4.77 5.07 0.48", "O 152 (Ga3Zn) 3.31 2.40 2.79 2.65 2.93 0.74", "O 75 (Ga3) 3.39 6.08 5.89 5.52 6.06 0.33", "Ga 1 (5 O) 3.56 13.5 -14.8 -15.0 -15.4 0.94", "O 163 (Ga3) 3.57 5.42 5.25 4.96 5.43 0.32", "O 72 (Ga4) 3.58 -1.03 1.35 1.28 1.35 0.91", "Ga 21 (4 O) 3.60 -13.9 -14.2 -14.4 -15.0 0.29", "Ga 14 (4 O) 3.66 17.1 16.0 15.9 16.4 0.22", "O 83 (Ga2Zn2, was Ga2Zn) 3.70 4.52 -2.33 -2.19 -2.46 0.71", "Ga 27 (5 O) 3.81 12.1 -17.5 -17.7 -18.2 0.44", "Ga 59 (4 O) 3.83 17.1 16.5 16.5 17.2 0.69", "Ga 7 (5 O) 3.88 11.3 8.8 9.0 9.1 0.75", "Ga 11 (5 O) 3.92 -9.9 9.2 9.1 9.5 0.92"]}, "run_times": ["r²SCAN ground state, with core levels and field gradients, in VASP, 2 runs (174 atoms): 532 to 551 s each on 16 vCPUs (AMD EPYC, Intel Xeon).", "LAK ground state, with core levels and field gradients, in VASP (174 atoms): 470 s on 16 vCPUs (AMD EPYC).", "HSE06 ground state, with core levels and field gradients, in VASP (174 atoms): 4,503 s on 16 vCPUs (AMD EPYC)."]}